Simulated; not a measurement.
{"material": "amorphous GeTe", "nominal_atomic_percent": {"Ge": 50.0, "Te": 50.0}, "how_its_cells_were_made": "A learned potential (a NEP) cooled 6 melts of about 100 atoms (starting temperature 1200 K) at 0.7 to 2.1 K/ps, under 0.3 GPa, and another, PET-MAD, annealed them. VASP, in r²SCAN+rVV10 without spin, then relaxed each glass's atoms and volume at 0 K. The melts were cooled under a load, which was chosen to bring six trial glasses near their measured densities. So fast a quench leaves more disorder than a real glass has, and the composition may really crystallise or unmix.", "cell": "Number 6 of 6. One cell's values scatter about the glass's.", "atoms_in_the_cell": {"Ge": 50, "Te": 50}, "structure": {"method": "A learned potential's quench, last relaxed in r²SCAN+rVV10 by our DFT code.", "cubic_cell_side_angstrom": 14.373, "positions_angstrom": {"Ge": [[13.86, 11.68, 4.47], [3.95, 4.81, 2.51], [7.3, 13.85, 4.0], [4.21, 12.78, 12.57], [1.28, 8.95, 12.03], [3.29, 13.02, 3.07], [1.23, 5.35, 6.61], [12.8, 7.18, 8.64], [0.29, 4.45, 11.91], [3.78, 5.13, 14.03], [8.67, 1.83, 9.36], [3.78, 5.14, 10.35], [5.16, 11.61, 2.05], [8.64, 13.31, 12.51], [5.7, 8.97, 7.38], [12.99, 6.55, 0.61], [1.82, 2.03, 5.71], [2.07, 14.02, 13.37], [12.48, 1.03, 2.0], [3.43, 8.81, 10.73], [12.46, 3.3, 8.75], [0.52, 7.02, 2.38], [6.83, 5.24, 7.81], [12.3, 11.34, 12.81], [13.15, 14.16, 10.67], [7.84, 5.32, 11.91], [4.51, 2.46, 3.64], [7.43, 7.62, 8.54], [5.94, 8.05, 5.06], [9.85, 13.78, 3.8], [6.3, 1.26, 0.64], [7.05, 5.38, 2.58], [9.46, 4.95, 1.72], [11.56, 7.47, 4.57], [3.52, 12.12, 6.6], [10.13, 9.43, 10.37], [11.0, 6.39, 6.9], [1.38, 0.84, 7.91], [2.41, 11.91, 8.95], [11.93, 12.91, 8.86], [9.41, 8.66, 0.87], [13.36, 9.64, 11.19], [2.21, 9.98, 14.24], [11.34, 3.08, 13.07], [12.32, 11.01, 2.5], [5.32, 4.3, 5.91], [12.71, 0.51, 5.78], [10.58, 9.28, 3.02], [6.39, 13.4, 9.0], [6.32, 9.65, 3.19]], "Te": [[4.73, 11.15, 10.47], [11.31, 12.4, 5.54], [8.79, 12.48, 9.99], [10.97, 13.07, 1.45], [13.27, 9.68, 0.37], [10.26, 4.25, 10.92], [3.99, 0.2, 5.56], [6.88, 7.94, 1.25], [13.56, 3.68, 0.05], [4.92, 10.59, 13.97], [14.14, 8.16, 4.68], [6.33, 4.05, 13.95], [0.08, 14.28, 3.64], [0.53, 12.48, 11.73], [3.39, 0.04, 9.41], [9.95, 6.42, 13.97], [3.23, 3.63, 7.54], [3.88, 6.44, 4.81], [2.83, 8.25, 1.78], [4.77, 7.02, 12.22], [7.28, 13.04, 1.38], [7.12, 0.94, 7.31], [11.79, 5.27, 3.06], [3.7, 1.18, 1.41], [8.08, 6.56, 4.87], [7.8, 8.25, 11.08], [9.17, 4.04, 7.61], [9.66, 2.54, 0.64], [0.12, 1.97, 10.01], [13.53, 9.74, 8.56], [10.89, 1.8, 4.14], [6.06, 0.29, 12.28], [1.28, 4.51, 2.89], [1.06, 6.66, 13.3], [8.59, 10.56, 4.17], [1.49, 12.29, 1.02], [6.17, 11.54, 6.87], [2.81, 3.34, 12.18], [7.16, 2.19, 3.45], [11.94, 7.37, 11.17], [3.26, 8.35, 8.11], [11.03, 1.03, 8.12], [9.67, 8.68, 7.65], [0.7, 5.96, 9.21], [6.24, 3.93, 10.07], [11.41, 0.48, 12.52], [0.04, 13.01, 7.49], [2.66, 10.75, 4.59], [13.55, 3.55, 6.25], [9.51, 10.45, 13.31]]}}, "density": {"method": "The volume that VASP's r²SCAN+rVV10 gave after the learned potential's quench.", "known_error": "It was about 4% under the measured density in 32 chalcogenide glasses and films.", "g_per_cm3": 5.6}, "thermal_conductivity": {"method": "Calculated by the harmonic theory of Allen and Feldman, in r²SCAN+rVV10 without spin, by our plane-wave PAW DFT code. That relaxed the cell's atoms again at its volume, to 0.003 eV/Å, and found its force constants by perturbation theory, at 300 eV and Γ. They were interpolated to 4×4×4 wavevectors. The long-ranged forces of the Born charges are left out in this cell, where the filled and empty levels at that k-point, which may be a defect's, lie within 0.5 eV, and the levels there are smeared by 0.05 eV. A mode's diffusivity sums its couplings to the others by the heat flux, and we gave that sum's delta function a Gaussian's standard deviation of 0.32 meV, which is four spacings of the lower half of the modes. The modes have Bose–Einstein statistics, and the structure is frozen at every temperature. Anharmonicity, the long free paths of sound waves, any electrons' heat and a film's interfaces are left out.", "known_error": "It usually reads low, and it failed its check on changes. For about 35 chalcogenide glasses and films at room temperature, it gave a median of about 0.75 of the measured value, and 0.6 to 1.15 for eight in ten. Most bulk selenides read about 0.7, as did Ge₂Sb₂Te₅, the best-measured film, while one laboratory's films and two Te-rich glasses mostly read high. It followed the changes among bulk Ge–Ga–Se glasses, but among like tellurides it did worse than assuming none. Other temperatures are unchecked, and many such glasses soften or crystallise below 600 K.", "at_300_k_w_per_m_k": 0.178, "along_x_y_and_z_at_300_k_w_per_m_k": [0.189, 0.166, 0.18], "by_temperature_w_per_m_k": {"100 K": 0.164, "150 K": 0.172, "200 K": 0.176, "250 K": 0.177, "300 K": 0.178, "400 K": 0.179, "500 K": 0.18, "600 K": 0.18}}, "notes_on_the_results": {"remarks": ["1 of the 6 melts showed Bragg peaks at first, and ended amorphous only when cooled again, faster."]}, "run_times": ["r²SCAN+rVV10 relaxation, perturbation theory and Allen–Feldman sums in our DFT code (100 atoms): 1,042 s on 16 vCPUs (AMD EPYC)."]}